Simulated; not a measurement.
{"series": "Capture at the levels of v_Ge–v_Si in SiGe, ordered as zinc blende (the real alloy is random)", "what_changes": "the charge", "about": "These values are gathered from the members' own records, and the series may have further members that aren't given here. A pair of members is compared in the methods that have both. The methods disagree on it if two put it in opposite orders, each by more than any stated margin, and it's otherwise too close to tell if one is within that margin. Signs are counted likewise. A percentage is null where the mean size is within the margin. Agreement between methods doesn't show that they're right.", "quantities": [{"quantity": "the level above the valence band, in eV", "methods_and_checks": ["DFT, in supercells of 120 to 224 sites, with the screened hybrid HSE06, r²SCAN with 1/ε∞ of exact exchange (DD-r²SCAN), the middle-range hybrid HISS and plain r²SCAN. Each has its own band edges and its own curves, along the line between the two charges' minima. A small v is a vacancy. HSE06's levels passed their lab check, missing 55 measured ones, mostly in Si, Ge and GaN, by 0.13 eV on average (10% of the gap), while HISS's and r²SCAN's failed it. HSE06's differences within a host missed by 0.14 eV, nearly their own mean size, its only three in oxides were about 0.4 eV too shallow, and no gate oxide or silicon nitride was checked."], "members": [{"member": "(+1/0)", "note": "Its own record has further notes. It's outside the gap in r²SCAN.", "r²SCAN": 0.0}, {"member": "(0/-1)", "note": "Its own record has further notes."}, {"member": "(-1/-2)", "note": "Its own record has further notes.", "HSE06": 0.66, "DD-r²SCAN": 0.61, "HISS": 0.83, "r²SCAN": 0.48}, {"member": "(-2/-3)", "note": "Its own record has further notes. It's outside the gap in r²SCAN.", "HSE06": 1.05, "DD-r²SCAN": 1.03, "HISS": 1.35, "r²SCAN": 0.81}]}, {"quantity": "the mean of the two charges' relaxation energies, in eV", "methods_and_checks": ["DFT, in supercells of 120 to 224 sites, with the screened hybrid HSE06, r²SCAN with 1/ε∞ of exact exchange (DD-r²SCAN), the middle-range hybrid HISS and plain r²SCAN. Each has its own band edges and its own curves, along the line between the two charges' minima. A small v is a vacancy. These missed their lab check: 20 in HSE06, mostly in GaN, were too large by 0.17 eV on average (53% of their mean), as an offset and not a factor, though changes within a host were good to 28%."], "members": [{"member": "(+1/0)", "note": "Its own record has further notes.", "HSE06": 0.11, "DD-r²SCAN": 0.07, "HISS": 0.16, "r²SCAN": 0.03}, {"member": "(0/-1)", "note": "Its own record has further notes. HSE06's, DD-r²SCAN's, HISS's and r²SCAN's rest on an extended curve. In HSE06, DD-r²SCAN and HISS v_Ge–v_Si(-1) changes its electronic state on the way to the conduction band, probably as its remaining hole hops to the carrier's atom.", "DD-r²SCAN": 0.18, "HISS": 0.34}, {"member": "(-1/-2)", "note": "Its own record has further notes.", "DD-r²SCAN": 0.07, "r²SCAN": 0.03}, {"member": "(-2/-3)", "note": "Its own record has further notes.", "DD-r²SCAN": 0.11}]}, {"quantity": "the classical barrier to capturing an electron, in eV, where the level is in the gap and the curves give one under 2.5", "methods_and_checks": ["DFT, in supercells of 120 to 224 sites, with the screened hybrid HSE06, r²SCAN with 1/ε∞ of exact exchange (DD-r²SCAN), the middle-range hybrid HISS and plain r²SCAN. Each has its own band edges and its own curves, along the line between the two charges' minima. A small v is a vacancy. These missed their lab check: half of 16 in HSE06 were 0.12 to 2.3 eV where the measured activation energy is under 0.09, so a high one doesn't show that the real capture is slow."], "members": [{"member": "(+1/0)", "note": "Its own record has further notes. HSE06's and HISS's rest on an extended curve."}, {"member": "(0/-1)", "note": "Its own record has further notes. HSE06's, DD-r²SCAN's and HISS's rest on an extended curve. In HSE06, DD-r²SCAN and HISS v_Ge–v_Si(-1) changes its electronic state on the way to the conduction band, probably as its remaining hole hops to the carrier's atom."}, {"member": "(-1/-2)", "note": "Its own record has further notes. HSE06's, DD-r²SCAN's, HISS's and r²SCAN's rest on an extended curve."}, {"member": "(-2/-3)", "note": "Its own record has further notes.", "HSE06": 0.01, "DD-r²SCAN": 0.0, "HISS": 0.03}]}, {"quantity": "the classical barrier to capturing a hole, in eV, where the level is in the gap and the curves give one under 2.5", "methods_and_checks": ["DFT, in supercells of 120 to 224 sites, with the screened hybrid HSE06, r²SCAN with 1/ε∞ of exact exchange (DD-r²SCAN), the middle-range hybrid HISS and plain r²SCAN. Each has its own band edges and its own curves, along the line between the two charges' minima. A small v is a vacancy. These missed their lab check: half of 16 in HSE06 were 0.12 to 2.3 eV where the measured activation energy is under 0.09, so a high one doesn't show that the real capture is slow."], "members": [{"member": "(+1/0)", "note": "Its own record has further notes. DD-r²SCAN's rests on an extended curve. In HISS the carrier moves to other atoms on the way to the valence band, and the curves follow it.", "HSE06": 0.01, "DD-r²SCAN": 0.01, "HISS": 0.06}, {"member": "(0/-1)", "note": "Its own record has further notes. HSE06's is 0.0 to 0.2, by where the extension begins. r²SCAN's rests on an extended curve. In HSE06 the range of the hole's barrier includes an extension from a point at which two orbitals seem to mix, which tends to be too high.", "r²SCAN": 0.01}, {"member": "(-1/-2)", "note": "Its own record has further notes. HSE06's is not found, as the level stops moving."}, {"member": "(-2/-3)", "note": "Its own record has further notes. HSE06's and DD-r²SCAN's rest on an extended curve."}]}]}